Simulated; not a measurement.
{"formula": "Sr2AgAs2", "space_group": "C2/m", "property": "electric field gradients and quadrupole couplings", "method": {"name": "r²SCAN+rVV10", "program": "dft", "known_error": "In our tests on 74 crystals, 83 quadrupole couplings of various elements lay typically 10% from the measured ones, and within 25% four times in five, though small ones can be far off."}, "notes": ["The gradients are for atoms at rest. Vzz is the tensor's principal value of largest size. A coupling is the size of eQVzz/h, for the isotope's tabulated quadrupole moment Q (Stone, IAEA, INDC(NDS)-0833, 2021). A site's number counts its element's sites in the structure's order."], "caution": "Some of these results are doubtful; see the notes after them.", "values": {"sites": {"Sr1": {"Vzz_1e21_V_per_m2": -3.13, "asymmetry": 0.47, "isotope": "87Sr", "quadrupole_coupling_size_MHz": 23.1, "highest_NQR_line_MHz": 3.78}, "Sr2": {"Vzz_1e21_V_per_m2": 4.14, "asymmetry": 0.18, "isotope": "87Sr", "quadrupole_coupling_size_MHz": 30.5, "highest_NQR_line_MHz": 5.07}, "Ag": {"Vzz_1e21_V_per_m2": 18.0, "asymmetry": 0.29}, "As1": {"Vzz_1e21_V_per_m2": 24.3, "asymmetry": 0.49, "Vzz_axis": "towards a neighbouring As", "isotope": "75As", "quadrupole_coupling_size_MHz": 183, "highest_NQR_line_MHz": 94.9}, "As2": {"Vzz_1e21_V_per_m2": 11.3, "asymmetry": 0.05, "Vzz_axis": "towards a neighbouring Ag", "isotope": "75As", "quadrupole_coupling_size_MHz": 84.7, "highest_NQR_line_MHz": 42.4}}}, "structure": {"cell": {"a": 11.603, "b": 4.43, "c": 11.113, "beta": 112.39}, "sites": [["Sr", "4i", 0.0859, 0, 0.4076], ["Sr", "4i", 0.3063, 0, 0.8504], ["Ag", "4i", 0.4197, 0, 0.1823], ["As", "4i", 0.0522, 0, 0.9208], ["As", "4i", 0.3338, 0, 0.3635]], "relaxed_in": "r²SCAN+rVV10", "starting_structure": "a calculated one from the Alexandria database"}, "ground_state": {"method": "r²SCAN+rVV10", "program": "dft", "energy_above_hull_meV_per_atom": 87, "magnetic_order": "none"}, "notes_on_the_results": {"notes": ["By Löwdin's projections, As1's p orbital along the axis of Vzz holds 0.99 electrons, and the two across it 1.44 each on average; As2's p orbital along the axis of Vzz holds 1.28 electrons, and the two across it 1.40 each on average. These counts move charge from anions to cations, so they compare only between sites with like neighbours, and to about 0.03 electron. In our tests such counts followed large changes of a gradient, but not always those of about 10%.", "At Sr1, Sr2 and Ag, a coarser mesh of k-points may change the gradient by up to a quarter, or by 0.04 × 10²¹ V/m² where it is small.", "The remaining notes are on the crystal's structure and ground state.", "The ground state's bands, in r²SCAN+rVV10, touch or overlap only slightly, and that functional can close a real gap."]}, "run_times": {"this_property": ["r²SCAN+rVV10 single point with electric field gradients, 2 runs (10 atoms): 41 s (800 k-points) and 58 s (1,600 k-points) on 16 vCPUs (Intel Xeon).", "r²SCAN+rVV10 single point (10 atoms, 400 k-points): 43 s on 16 vCPUs (Intel Xeon).", "Together these used 38 vCPU-minutes."]}}